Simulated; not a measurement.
{"formula": "Cs2AgF3", "space_group": "C2/c", "property": "orbital make-up of the electronic states", "method": {"name": "r²SCAN, with Löwdin's projections of the states", "program": "our DFT code", "known_error": "In our tests on 61 crystals, our DFT code and VASP agreed within 0.05 eV on a centre and 1 point on a share nine times in ten, but another choice of orbitals often changes a share by 10 to 60% of itself, and typically moves a centre by 0.1 eV, or by 0.3 for an early metal's d and 0.7 for a metal's p."}, "notes": ["Our DFT code projects the states on free atoms' orbitals, made orthogonal by Löwdin's method, and our own script averages over energy, so counts and shares are approximate.", "A shell's centre is the mean energy of the middle 80% of its filled states, over all its element's atoms, and its marks are the means around their 10% and 90% points. Its count includes its share of the bonds, so a formally empty shell has one too.", "What a shell has below the lowest energy that is counted, as in the 2s bands of N, O and F, is left out, so its count can be short.", "Energies are from the valence-band top, and states are counted down to −12 eV, or −17 for Cs 5p. A shell may have gaps between its marks, so its centre is a mean and needn't be a level. Weight in a distant band can pull a mark far out, and the centre too.", "The shares of the highest filled and the lowest empty state are means over any states that are degenerate with them. Those within 0.3 eV can differ, since a flatter band nearby can outweigh that state.", "The empty d shell of Cs isn't projected on, so the other atoms' shares take in part of that weight.", "These states are calculated without spin–orbit coupling, which would split Cs 5p.", "The remaining notes are on the crystal's structure and ground state.", "r²SCAN puts Cu's and Ag's filled d levels too high, so such a compound's gap is typically 1 to 2 eV too narrow, and can close."], "caution": "Some of these results are doubtful; see the notes after them.", "values": {"filled_shells": {"Cs 5p": {"electrons_per_atom": 5.9, "centre_eV": -6.75, "lower_mark_eV": -7.1, "upper_mark_eV": -5.8}, "Ag 4d": {"electrons_per_atom": 9.9, "centre_eV": -1.48, "lower_mark_eV": -3.3, "upper_mark_eV": -0.3}, "F 2p": {"electrons_per_atom": 5.8, "centre_eV": -2.5, "lower_mark_eV": -3.8, "upper_mark_eV": -1.0}}, "shares_within_0.3_eV_of_the_valence_band_top_percent": {"Ag 4d": 60, "F 2p": 33, "the rest": 7}, "shares_within_0.3_eV_of_the_conduction_band_bottom_percent": {"F 2p": 10, "Ag 4d": 6, "the rest": 83}, "shares_of_the_highest_filled_state_percent": {"Ag 4d": 62, "F 2p": 32, "the rest": 6}, "shares_of_the_lowest_empty_state_percent": {"F 2p": 9, "Ag 4d": 7, "the rest": 84}}, "structure": {"cell": {"a": 12.122, "b": 7.333, "c": 7.01, "beta": 108.95}, "sites": [["Cs", "8f", 0.1562, 0.161, 0.1828], ["Ag", "4e", 0, 0.5597, 0.25], ["F", "4e", 0, 0.881, 0.25], ["F", "8f", 0.1668, 0.4875, 0.4631]], "relaxed_in": "r²SCAN", "starting_structure": "a calculated one from the Alexandria database"}, "ground_state": {"method": "r²SCAN", "program": "our DFT code", "energy_above_hull_meV_per_atom": 50, "magnetic_order": "none"}, "notes_on_the_results": {"notes": ["The highest energy at which Cs 5p holds most of the states is −6.32 eV, and the next band begins 2.25 eV above that.", "The rest of the states lies in shells that aren't named, such as most elements' outer s, or in no orbital, as between the atoms. At the conduction-band bottom it is so large that the named shells are a poor description. Most metals' empty p shells aren't projected on, so their neighbours' counts and shares take in part of that weight.", "The remaining notes are on the crystal's structure and ground state.", "Learned potentials relaxed some other structures of this formula and put them higher, and DFT didn't calculate them, so one may still be lower."]}, "run_times": {"this_property": ["Our DFT code, r²SCAN single point with density of states (12 atoms, 4×4×4 k-mesh, 9×9×9 k-mesh for the density of states): 43 s on 16 vCPUs (Intel Xeon)."]}}